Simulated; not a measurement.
{"formula": "CoMnCrO4", "space_group": "P4_122", "property": "lattice thermal conductivity", "of": {"temperature_K": 600}, "method": {"name": "the phonons' Boltzmann equation with three-phonon, four-phonon and isotope scattering but none by spins, and wave-like tunnelling between branches, on forces from r²SCAN+U", "program": "The DFT code, phono3py 4.13 and FourPhonon 1.3, with our own scripts for the force constants", "known_error": "In our test of r²SCAN near 300 K on 44 crystals that are bonded in three dimensions, it lay typically 13% above single crystals' measured values and 50% above polycrystals', and one in ten was off by a factor of 2. None of those was a metal or a magnet, or held hydrogen."}, "notes": ["The crystal is taken as perfectly ordered, and any mixing of its elements on one kind of site, as in a solid solution, would usually lower the conductivity, and greatly if their masses differ widely.", "The conductivity is a mean over directions, for the perfect lattice as it is at 0 K, whether or not that survives to this temperature.", "The forces are those of the ferrimagnetic state that was calculated, at 0 K. Heat that the spins carry is left out, and so is their scattering of phonons. That scattering would lower the lattice's part, above all where the spins are disordered. In our test at 300 K, MnF₂, MnO and MnTe, and NiO and Fe₂O₃ with a U, came out at 0.7 to 1.4 times their measured conductivities, but Cr₂O₃ at 3.4 times.", "The strongest bonds set the cubic forces' share, which says little of a loosely held atom.", "The carriers' medians are weighted by the heat that each mode carries, and that of the free path needn't be the product of the other two. These medians follow whichever modes still carry the heat, so more scattering can raise them.", "Branches are counted from the lowest at each wavevector.", "The phonons' mesh has 245 wavevectors, and a listed mode's share of the heat is that of all its equivalent wavevectors together. The modes nearest Γ also stand for the longer waves that the mesh misses, so their shares, and those of the lowest frequencies, depend on the mesh.", "Tunnelling between branches is in the conductivity, and is left out of the shares of the heat and of the medians.", "An element's sites are numbered in the order in which the structure lists them.", "The heat capacity and the diffusivity too are the vibrations' alone.", "Wavevectors q are in the reciprocal axes of the conventional cell.", "The remaining notes are on the crystal's structure and ground state.", "In our tests on oxides, the gap in r²SCAN with a U missed measured ones by 0.5 eV on average, and was about as often too wide as too narrow.", "r²SCAN+U can choose the wrong magnetic order, or give one to a crystal that really has none."], "caution": "Some of these results are doubtful; see the notes after them.", "values": {"conductivity_W_per_m_K": 7.6, "conductivity_by_axis_W_per_m_K": {"a": 7.9, "b": 7.9, "c": 7.0}, "isotopically_pure_conductivity_W_per_m_K": 7.6, "conductivity_in_100_nm_grains_W_per_m_K": 5.1, "conductivity_by_axis_within_one_100_nm_grain_W_per_m_K": {"a": 5.4, "b": 5.4, "c": 4.6}, "frequency_below_which_heat_is_carried_in_100_nm_grains_cm-1": {"50%": 94, "90%": 213}, "percent_of_heat_by_the_lowest_three_branches_in_100_nm_grains": 69, "lattice_thermal_diffusivity_mm2_per_s": 2.1, "isochoric_heat_capacity_MJ_per_m3_K": 3.62, "heat_carriers": {"median_free_path_nm": 39, "median_speed_km_per_s": 4.0, "median_lifetime_ps": 8.9, "percent_of_heat_capacity_that_carries_half_the_heat": 0.49}, "frequency_below_which_heat_is_carried_cm-1": {"50%": 78, "90%": 153}, "percent_of_heat_by_frequency_cm-1": {"0 to 50": 21, "50 to 75": 26, "75 to 100": 24, "100 to 125": 13, "125 to 150": 6, "150 to 175": 2, "175 to 200": 1, "200 to 225": 1, "225 to 250": 1, "over 250": 4}, "percent_of_heat_by_branch": {"1": 19, "2": 35, "3": 24, "4": 6, "5": 4, "6": 1, "7 to 84": 11}, "modes_that_carry_the_most_heat": [{"branch": 3, "at": "q = (1/7, 0, 0)", "equivalent_wavevectors": 4, "frequency_cm-1": 62, "speed_km_per_s": 7.4, "lifetime_ps": 21, "percent_of_heat": 7.3}, {"branch": 3, "at": "q = (1/7, 0, 1/5)", "equivalent_wavevectors": 8, "frequency_cm-1": 84, "speed_km_per_s": 7.3, "lifetime_ps": 11, "percent_of_heat": 6.0}, {"branch": 2, "at": "q = (1/7, 0, 0)", "equivalent_wavevectors": 4, "frequency_cm-1": 33, "speed_km_per_s": 4.1, "lifetime_ps": 55, "percent_of_heat": 5.9}, {"branch": 2, "at": "q = (1/7, 1/7, 1/5)", "equivalent_wavevectors": 8, "frequency_cm-1": 60, "speed_km_per_s": 4.2, "lifetime_ps": 23, "percent_of_heat": 4.0}, {"branch": 2, "at": "q = (1/7, 1/7, 0)", "equivalent_wavevectors": 4, "frequency_cm-1": 51, "speed_km_per_s": 4.3, "lifetime_ps": 33, "percent_of_heat": 3.3}, {"branch": 2, "at": "q = (0, 0, 1/5)", "equivalent_wavevectors": 2, "frequency_cm-1": 33, "speed_km_per_s": 4.0, "lifetime_ps": 63, "percent_of_heat": 2.9}, {"branch": 1, "at": "q = (0, 0, 1/5)", "equivalent_wavevectors": 2, "frequency_cm-1": 28, "speed_km_per_s": 4.0, "lifetime_ps": 57, "percent_of_heat": 2.7}, {"branch": 3, "at": "q = (1/7, 1/7, 1/5)", "equivalent_wavevectors": 8, "frequency_cm-1": 99, "speed_km_per_s": 6.7, "lifetime_ps": 6.0, "percent_of_heat": 2.6}], "heat_capacity_weighted_anharmonic_linewidth_percent_of_frequency": 3.1, "cubic_forces_at_classical_thermal_displacements_percent_of_harmonic": 22, "four_phonon_percent_of_heat_carrying_phonons_scattering": 5, "tunnelling_percent_of_conductivity": 11}, "structure": {"cell": {"a": 5.831, "c": 8.71}, "sites": [["Co", "4c", 0.2479, 0.2479, 0.375], ["Mn", "4a", 0, 0.252, 0], ["Cr", "4b", 0.5, 0.2507, 0], ["O", "8d", 0.0291, 0.247, 0.7519], ["O", "8d", 0.2476, 0.4813, 0.9826]], "relaxed_in": "r²SCAN+U (U = 2.3 eV on Co, 1.7 eV on Mn and 1 eV on Cr)", "starting_structure": "a calculated one from the Open Quantum Materials Database"}, "ground_state": {"method": "r²SCAN+U", "program": "dft", "energy_above_hull_meV_per_atom": 18, "magnetic_order": "ferrimagnetic"}, "notes_on_the_results": {"notes": ["The force constants were fitted to the forces in 50 randomly displaced supercells, without the long-range forces of Born charges, which couldn't be calculated.", "The conductivity would be 5% higher without four-phonon scattering, and unchanged in the relaxation-time approximation.", "Our own correction for the longest sound waves, which phono3py's mesh samples poorly, gives 16% of the conductivity.", "The grains' walls are taken to scatter every phonon. The conductivity in grains includes 0.87 W/(m K) of tunnelling, which was calculated again with the walls' scattering added to the modes' widths. The values by axis within one grain include tunnelling.", "Tunnelling isn't calculated again for the mean values without four-phonon scattering and with one isotope of each element, but is held at 0.87 W/(m K).", "By the fitted force constants, the lowest optical mode at Γ is 125 cm⁻¹, moving the atoms mostly perpendicular to c, with 50% of its kinetic energy on Co, 22% on Mn, 17% on O and 11% on Cr; and the lowest mode of the waves that double the cell, at Z, is 73 cm⁻¹, moving the atoms mostly perpendicular to c, with 27% of its kinetic energy on Co, 27% on O (15% on O1 and 12% on O2), 25% on Mn and 21% on Cr. A mode can be low because its atoms are heavy, so these shares needn't show which atom is held most loosely.", "A separate calculation of its harmonic spectrum, by frozen waves, found no imaginary mode at its own wavevectors."]}, "run_times": {"this_property": ["Drawing of randomly displaced supercells: 3 s on 4 vCPUs (Intel Xeon).", "r²SCAN+U single point, 54 runs (spin-polarised): from 68 s (84 atoms, 18 k-points) to 31 min (140 atoms, 48 k-points) on 16 vCPUs, summing to 6.0 h.", "PBEsol+U single point, 6 runs (28 atoms, 36 k-points, spin-polarised): 17 to 91 s each on 4 vCPUs (Intel Xeon), summing to 4.9 min.", "PBEsol+U single point (28 atoms, 294 k-points, spin-polarised): 35 s on 16 vCPUs (Intel Xeon).", "PBEsol+U search for the lowest filling of the orbitals (28 atoms, 8 k-points, spin-polarised, light settings): 73 s on 4 vCPUs (Intel Xeon).", "PBEsol+U relaxation, 2 runs (28 atoms, spin-polarised): 22 s (150 k-points, 2 steps) and 24 s (64 k-points, 6 steps) on 16 vCPUs (AMD EPYC).", "PBEsol+U single point with band energies, 2 runs (28 atoms, 294 k-points, spin-polarised): 69 s (bands at 15 k-points) and 82 s (bands at 99 k-points) on 16 vCPUs (Intel Xeon).", "phono3py and FourPhonon, phonon Boltzmann transport with three-phonon scattering and randomly sampled four-phonon processes, after a fit of force constants to given forces (28 atoms, 245 three-phonon q-points): 4.3 min on 16 vCPUs (AMD EPYC).", "Together these used 99 vCPU-hours."]}}